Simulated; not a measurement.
{"formula": "Zr2MnGa2", "space_group": "P4/mbm", "property": "a calculation that gave no result", "of": {"calculation": "magnetocrystalline anisotropy", "settings": {"functional": "r2SCAN", "self-consistent": false}}, "method": {"name": "magnetocrystalline anisotropy, for the crystal as relaxed in r²SCAN", "program": "dft"}, "notes": ["The remaining notes are on the crystal's structure and ground state.", "r²SCAN can give a metal moments that are too large, or that the real one lacks, and can choose the wrong order."], "caution": "The crystal's structure or ground state is in some doubt; see the notes after the results.", "structure": {"cell": {"a": 6.775, "c": 4.013}, "sites": [["Zr", "4g", 0.1725, 0.6725, 0], ["Mn", "2b", 0, 0, 0.5], ["Ga", "4h", 0.3688, 0.8688, 0.5]], "relaxed_in": "r²SCAN", "starting_structure": "a calculated one from the Alexandria database"}, "ground_state": {"method": "r²SCAN", "program": "dft", "energy_above_hull_meV_per_atom": 36, "magnetic_order": "antiferromagnetic", "kind_of_order_is_decided_in_this_method": false}, "notes_on_the_results": {"notes": ["The anisotropy is not settled, since the spins' response to spin–orbit coupling comes out unstable. An unstable response may be the method's fault, or the calculated collinear order may be no minimum.", "The remaining notes are on the crystal's structure and ground state.", "The magnetic order is undecided, since the lowest states are too close to rank with confidence.", "In its magnetic order, a distortion strains the crystal by up to 0.4%, which is averaged out in the structure that is given."]}, "run_times": {"this_calculation": ["r²SCAN single point with force-theorem magnetic anisotropy, stopped by an error, 3 runs (20 atoms, 108 k-points, spin-polarised): 87 s to 6.3 min each on 16 vCPUs, summing to 10 min."]}}